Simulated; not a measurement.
{"formula": "Mg2NiWO6", "space_group": "R3", "property": "band gap and magnetic moments under pressure", "method": {"name": "r²SCAN+U (U = 2.4 eV on Ni and 3 eV on W), from cells of slightly less and more volume with the shape and atoms relaxed, at 0 K", "program": "dft", "known_error": "In our tests of r²SCAN on nine mostly stiff crystals without moments, the gap's dE/d ln V was on average 1.0 eV from the measured one and its dE/dP 7 meV per GPa, though a soft crystal's error per GPa can be many times that, and those tests say nothing of a magnet's slopes."}, "notes": ["The slopes leave out spin–orbit coupling, which can change them.", "The remaining notes are on the crystal's structure and ground state.", "In our tests on oxides of divalent Mn or Ni, the gap in r²SCAN with a U was mostly too narrow, by up to 1.8 eV.", "With spin–orbit coupling a gap in r²SCAN+U is usually too narrow, so it needn't be nearer the real one than the gap without.", "r²SCAN+U can choose the wrong magnetic order, or give one to a crystal that really has none."], "values": {"gap_slope_with_pressure_meV_per_GPa": -6.5, "gap_slope_with_log_volume_eV": 1.1, "least_direct_gap_slope_with_log_volume_eV": 1.04, "log_moment_slope_with_log_volume": 0.05, "hydrostatic_bulk_modulus_GPa": 169}, "structure": {"cell": {"a": 5.115, "c": 13.802}, "sites": [["Mg", "3a", 0, 0, 0], ["Mg", "3a", 0, 0, 0.5016], ["Ni", "3a", 0, 0, 0.2099], ["W", "3a", 0, 0, 0.7054], ["O", "9b", 0.0322, 0.3341, 0.7731], ["O", "9b", 0.0453, 0.6769, 0.2793]], "relaxed_in": "r²SCAN+U (U = 2.4 eV on Ni and 3 eV on W)", "starting_structure": "a calculated one from the Alexandria database"}, "ground_state": {"method": "r²SCAN+U", "program": "dft", "energy_above_hull_meV_per_atom": 51, "band_gap_eV": 3.26, "band_gap_with_spin_orbit_eV": 3.15, "magnetic_order": "antiferromagnetic"}, "notes_on_the_results": {"notes": ["With 2% less and more volume (steps of 0.02 in ln V), and the shape and atoms relaxed, in the same magnetic order, the pressure changes by +3.54 and −3.21 GPa, which is a bulk modulus of 169 GPa. Each 1% of volume changes a by 0.31% and c by 0.38%.", "The r²SCAN+U gap changes by −24 meV when squeezed and by +20 meV when stretched, so dE/d ln V is 1.10 eV and dE/dP is −6.5 meV per GPa.", "The least direct gap changes by −24 meV when squeezed and by +18 meV when stretched, so its dE/d ln V is 1.04 eV and its dE/dP is −6.1 meV per GPa.", "The integral of the spin density's size, which is 0.20 μB per atom, changes by −0.10% when squeezed and by +0.09% when stretched, so d ln m/d ln V is 0.05."]}, "run_times": {"this_property": ["r²SCAN+U relaxation in a fixed cell, 5 runs (20 atoms, 242 k-points, spin-polarised, 5 steps): 36 to 47 s each on 16 vCPUs, summing to 3.3 min.", "r²SCAN+U single point with band energies, 3 runs (20 atoms, 242 k-points, bands at 36 k-points, spin-polarised): 23 to 29 s each on 16 vCPUs (AMD EPYC), summing to 76 s.", "Together these used 73 vCPU-minutes."]}}